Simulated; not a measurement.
{"formula": "Ba3Ge4P6", "space_group": "P2_1/m", "property": "band gap under pressure", "method": {"name": "r²SCAN+rVV10, from cells of slightly less and more volume with the shape and atoms relaxed, at 0 K", "program": "dft", "known_error": "In our tests of r²SCAN on nine mostly stiff crystals without moments, the gap's dE/d ln V was on average 1.0 eV from the measured one and its dE/dP 7 meV per GPa, though a soft crystal's error per GPa can be many times that."}, "caution": "The crystal's structure or ground state is in some doubt; see the notes after the results.", "values": {"gap_slope_with_pressure_meV_per_GPa": -22.4, "gap_slope_with_log_volume_eV": 1.14, "least_direct_gap_slope_with_log_volume_eV": 1.19, "hydrostatic_bulk_modulus_GPa": 50.9}, "structure": {"cell": {"a": 7.689, "b": 7.358, "c": 11.734, "beta": 99.46}, "sites": [["Ba", "2e", 0.0029, 0.25, 0.0135], ["Ba", "2e", 0.4131, 0.25, 0.6491], ["Ba", "2e", 0.9072, 0.25, 0.6364], ["Ge", "2e", 0.3203, 0.25, 0.301], ["Ge", "2e", 0.8303, 0.25, 0.3018], ["Ge", "4f", 0.4763, 0.5745, 0.9063], ["P", "2e", 0.1068, 0.25, 0.4228], ["P", "2e", 0.6035, 0.25, 0.4187], ["P", "4f", 0.197, 0.007, 0.816], ["P", "4f", 0.2888, 0.5067, 0.1832]], "relaxed_in": "r²SCAN+rVV10", "starting_structure": "a guess, made by putting other elements into another crystal's structure, and relaxing or resizing it with learned potentials"}, "ground_state": {"method": "r²SCAN+rVV10", "program": "dft", "energy_above_hull_meV_per_atom": 13, "band_gap_eV": 0.71, "magnetic_order": "none"}, "notes_on_the_results": {"notes": ["With 2% less and more volume (steps of 0.02 in ln V), and the shape and atoms relaxed, the pressure changes by +1.06 and −0.97 GPa, which is a bulk modulus of 50.9 GPa. Each 1% of volume changes a by 0.27%, b by 0.51% and c by 0.22%, and the angles too.", "The r²SCAN+rVV10 gap changes by −26 meV when squeezed and by +20 meV when stretched, so dE/d ln V is 1.14 eV and dE/dP is −22.4 meV per GPa.", "The least direct gap changes by −26 meV when squeezed and by +22 meV when stretched, so its dE/d ln V is 1.19 eV and its dE/dP is −23.4 meV per GPa.", "The remaining notes are on the crystal's structure and ground state.", "At its size, the gap in r²SCAN+rVV10 is typically 20 to 40% too narrow, by our tests, and can be under half the real one."]}, "run_times": {"this_property": ["r²SCAN+rVV10 relaxation in a fixed cell, 7 runs (26 atoms, 60 k-points): from 25 s (3 steps) to 48 s (5 steps) on 16 vCPUs (AMD EPYC), summing to 4.2 min.", "r²SCAN+rVV10 single point with band energies, 3 runs (26 atoms, 36 k-points): from 19 s (bands at 38 k-points) to 25 s (bands at 39 k-points) on 16 vCPUs (AMD EPYC), summing to 67 s.", "Together these used 86 vCPU-minutes."]}}